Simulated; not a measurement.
{"formula": "Cu2HgSiSeS3", "space_group": "Cm", "property": "surface energy and band edges", "of": {"face": "(1 1 -1)", "terminations": ["half a plane of Hg, with S at 0.75 Å and Cu at 1.17 Å beneath it as cut", "half a plane of Hg, with S at 0.74 Å and Cu at 1.13 Å beneath it as cut"]}, "method": {"name": "r²SCAN on a slab, with HSE06 for the band edges that are marked so", "program": "dft", "known_error": "We haven't tested such a face's values against measurement."}, "notes": ["The cut leaves half of one plane on each side, and a face that ends in a whole plane can have very different values.", "The cut breaks 6.1 Cu–S (2.29 to 2.30 Å), 4.6 Hg–S (2.56 to 2.61 Å) and 1.5 Hg–Se (2.63 Å) bonds per nm², for the two new faces together.", "The slab's two sides differ, so its energy and stress are their means, and any pair of numbers is in the order of the terminations.", "The slab is bare and stoichiometric. A learned potential (PET-OMat) chose its cut and starting positions, from which r²SCAN relaxed it, with its middle held. A reconstruction may have been missed.", "The values leave out spin–orbit coupling.", "The remaining notes are on the crystal's structure and ground state.", "r²SCAN puts Cu's and Ag's filled d levels too high, so such a compound's gap is typically 0.6 to 1.1 eV too narrow, and can close."], "caution": "Some of these results are doubtful; see the notes after them.", "values": {"mean_surface_energy_J_per_m2": 0.43, "ionisation_energy_eV": null, "electron_affinity_eV": null, "mean_tensile_surface_stress_averaged_over_directions_N_per_m": -0.5, "outer_atoms_move_out_from_slab_middle_A": [{"Hg": -0.91}, {"Hg": -1.0}]}, "structure": {"cell": {"a": 7.843, "b": 7.825, "c": 6.487, "beta": 126.53}, "sites": [["Cu", "4b", 0, 0.2352, 0], ["Hg", "2a", 0.4923, 0, 0.488], ["Si", "2a", 0.9786, 0, 0.4771], ["Se", "2a", 0.3418, 0, 0.7573], ["S", "2a", 0.8973, 0, 0.7409], ["S", "4b", 0.3579, 0.2832, 0.2236]], "relaxed_in": "r²SCAN", "starting_structure": "a calculated one from the Open Quantum Materials Database", "slab": {"atoms": 80, "thickness_A": 24.4, "surface_cell": {"a": 6.56, "b": 10.16, "gamma": 79.8}}}, "ground_state": {"method": "r²SCAN", "program": "dft", "energy_above_hull_meV_per_atom": 30, "magnetic_order": "none"}, "notes_on_the_results": {"notes": ["Once relaxed, the slab seems to have an electric field inside, which tilts its levels from one face to the other. So its levels are unreliable, and aren't given as values.", "Relaxing moves Hg atoms by up to 1.1 Å, so the values are of a face that has rearranged, and may no longer end as it was cut.", "Another cut of this face, which the learned potential puts about as low or lower, wasn't calculated to the end or failed a check."]}, "run_times": {"this_property": ["The learned potential PET-OMat, first guess at the structure, which DFT may not use (8 atoms): 18 s on 4 vCPUs (AMD EPYC).", "The learned potential PET-OMat, screening and relaxations of candidate slabs, 4 runs (at most 128 atoms): from 61 s (1 face) to 2.8 min (13 faces) on 16 vCPUs, summing to 6.2 min.", "r²SCAN single point, 7 runs: from 13 s (16 atoms, 105 k-points) to 5.0 min (80 atoms, 54 k-points, cell with vacuum) on 16 vCPUs, summing to 16 min.", "r²SCAN single point, 6 runs: from 14 s (8 atoms, 252 k-points) to 2.8 min (8 atoms, 1,260 k-points) on 4 vCPUs, summing to 6.3 min.", "r²SCAN relaxation in a fixed cell, 5 runs (cell with vacuum): from 24 s (24 atoms, 16 k-points, 5 steps) to 4.0 min (80 atoms, 12 k-points, 9 steps) on 16 vCPUs (AMD EPYC), summing to 9.6 min.", "r²SCAN single point, 13 runs: from 15 s (24 atoms, 25 k-points, cell with vacuum) to 5.2 min (80 atoms, 54 k-points, cell with vacuum) on 16 vCPUs (AMD EPYC), summing to 19 min.", "r²SCAN single point, 2 runs: 30 s (24 atoms, 9 k-points, cell with vacuum) and 32 s (8 atoms, 210 k-points) on 4 vCPUs (AMD EPYC).", "r²SCAN single point with band energies, 3 runs (cell with vacuum): from 59 s (40 atoms, 25 k-points, bands at 20 k-points) to 3.3 min (80 atoms, 15 k-points, bands at 17 k-points) on 16 vCPUs (AMD EPYC), summing to 7.3 min.", "r²SCAN single point with band energies (8 atoms, 100 k-points, bands at 1 k-point): 13 s on 4 vCPUs (AMD EPYC).", "HSE06 single point with band energies (8 atoms, 100 k-points, bands at 4 k-points): 38 s on 16 vCPUs (AMD EPYC).", "HSE06 single point, 3 runs (cell with vacuum): from 61 s (24 atoms, 9 k-points) to 2.8 min (48 atoms, 6 k-points) on 16 vCPUs (AMD EPYC), summing to 6.5 min.", "r²SCAN relaxation in a fixed cell (48 atoms, 12 k-points, cell with vacuum, 6 steps): 75 s on 16 vCPUs (AMD EPYC).", "r²SCAN single point with band energies (8 atoms, 128 k-points, bands at 1 k-point): 10 s on 4 vCPUs (Intel Xeon 6975P-C).", "Together these used 18 vCPU-hours.", "These runs were for 6 cuts of its faces together."]}}